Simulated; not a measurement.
{"formula": "ScMnRhPd", "space_group": "F-43m", "property": "orbital make-up of the electronic states", "method": {"name": "r²SCAN, with Löwdin's projections of the states", "program": "our DFT code", "known_error": "In our tests on 61 crystals, our DFT code and VASP agreed within 0.05 eV on a centre and 1 point on a share nine times in ten, but another choice of orbitals often changes a share by 10 to 60% of itself, and typically moves a centre by 0.1 eV, or by 0.3 for an early metal's d and 0.7 for a metal's p."}, "notes": ["Our DFT code projects the states on free atoms' orbitals, made orthogonal by Löwdin's method, and our own script averages over energy, so counts and shares are approximate.", "A shell's centre is the mean energy of the middle 80% of its filled states, over all its element's atoms, and its marks are the means around their 10% and 90% points. Its count includes its share of the bonds, so a formally empty shell has one too.", "Energies are from the Fermi level, and states are counted down to −12 eV, or −17 for Sc 3d. A shell may have gaps between its marks, so its centre is a mean and needn't be a level. Weight in a distant band can pull a mark far out, and the centre too.", "Densities of states are of both spins, and are converged to about 5%, except beside narrow peaks and in dips. Those at the Fermi level are averaged over about 0.1 eV, so beside a steep edge they take in its tail.", "The rest of the states lies in shells that aren't named, such as most elements' outer s, or in no orbital, as between the atoms. Most metals' empty p shells aren't projected on, so their neighbours' counts and shares take in part of that weight.", "The d shell of Sc is wide enough to take in part of the neighbours' states, so its weight in the filled states and at the Fermi level can be too high.", "The remaining notes are on the crystal's structure and ground state.", "r²SCAN can give a metal moments that are too large, or that the real one lacks, and can choose the wrong order."], "structure": {"cell": {"a": 6.317}, "sites": [["Sc", "4a", 0, 0, 0], ["Mn", "4b", 0.5, 0.5, 0.5], ["Rh", "4c", 0.25, 0.25, 0.25], ["Pd", "4d", 0.75, 0.75, 0.75]], "relaxed_in": "r²SCAN", "starting_structure": "a calculated one from the Alexandria database"}, "values": {"filled_shells": {"Sc 3d": {"electrons_per_atom": 1.8, "centre_eV": -2.9, "lower_mark_eV": -4.9, "upper_mark_eV": -0.6}, "Mn 3d": {"electrons_per_atom": 5.4, "centre_eV": -3.32, "lower_mark_eV": -4.8, "upper_mark_eV": -1.6}, "Rh 4d": {"electrons_per_atom": 8.5, "centre_eV": -2.7, "lower_mark_eV": -4.5, "upper_mark_eV": -1.5}, "Pd 4d": {"electrons_per_atom": 9.3, "centre_eV": -3.88, "lower_mark_eV": -5.0, "upper_mark_eV": -2.2}}, "states_at_the_fermi_level_per_eV_per_atom": 0.39, "mean_states_per_eV_per_atom_in_ranges_from_the_fermi_level": {"−1.5 to 0 eV": 0.45, "−0.3 to 0 eV": 0.29, "0 to 0.3 eV": 0.54, "0 to 1.5 eV": 0.74}, "shares_at_the_fermi_level_percent": {"Sc 3d": 24, "Rh 4d": 16, "Pd 4d": 14, "Mn 3d": 12, "the rest": 33}, "states_at_the_fermi_level_per_eV_per_atom_of_its_element": {"Sc 3d": 0.38, "Mn 3d": 0.19, "Rh 4d": 0.25, "Pd 4d": 0.22}}, "ground_state": {"method": "r²SCAN", "program": "our DFT code", "energy_above_hull_meV_per_atom": 53, "magnetic_order": "ferromagnetic"}, "notes_on_the_results": {"notes": ["Within 1.5 eV of the Fermi level the density of states, per eV and atom and averaged over about 0.1 eV, is highest (1.48) at the lower end of that range. Within 1.5 eV of the Fermi level it is lowest (0.24) at −0.35 eV."]}, "run_times": {"this_property": ["Our DFT code, r²SCAN single point with density of states (4 atoms, 10×10×10 k-mesh, 18×18×18 k-mesh for the density of states, spin-polarised): 33 s on 4 vCPUs (AMD EPYC)."]}}